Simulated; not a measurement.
{"formula": "Pr2(C2O4)3·6H2O", "space_group": "P-1", "property": "band gap", "method": {"name": "HSE06, without phonons or spin–orbit coupling", "program": "our DFT code"}, "notes": ["Real 4f levels can lie within the gap, and absorb light below it.", "Coordinates of k are in the reciprocal axes of the conventional cell.", "The remaining notes are on the crystal's structure and ground state.", "Pr is calculated as trivalent, with its 4f electrons held in the core, so their moment and levels are left out. Its PAW file is pslibrary's, regenerated with an added f projector that was set by agreement with VASP.", "Pr's filled 4f level can really lie above the anions' bands, and narrow the gap greatly. Pr₂O₃'s measured optical gap is 3.9 eV (quoted by Boust et al., arXiv:2110.00400), while in our test HSE06 gave 5.3 with Pr's 4f shell frozen."], "structure": {"cell": {"a": 5.966, "b": 7.54, "c": 8.871, "alpha": 97.94, "beta": 100.02, "gamma": 95.5}, "sites": [["Pr", "2i", 0.006, 0.3135, 0.292], ["H", "2i", 0.04, 0.3585, 0.879], ["H", "2i", 0.21, 0.6874, 0.2166], ["H", "2i", 0.3591, 0.7382, 1.0138], ["H", "2i", 0.3835, 0.9581, 0.2883], ["H", "2i", 0.417, 0.0923, 0.7975], ["H", "2i", 0.4644, 0.6432, 0.8774], ["C", "2i", 0.084, 0.0637, 0.9687], ["C", "2i", 0.121, 0.9801, 0.4861], ["C", "2i", 0.4456, 0.525, 0.5715], ["O", "2i", 0.0642, 0.6128, 0.209], ["O", "2i", 0.1337, 0.2227, 0.0397], ["O", "2i", 0.1554, -0.0003, 0.8508], ["O", "2i", 0.2028, 0.8526, 0.5433], ["O", "2i", 0.2167, 0.0802, 0.4073], ["O", "2i", 0.2312, 0.4873, 0.5541], ["O", "2i", 0.3231, 0.6528, 0.9173], ["O", "2i", 0.4229, 0.4011, 0.3065], ["O", "2i", 0.4228, 0.8714, 0.2067]], "relaxed_in": "r²SCAN+rVV10", "starting_structure": "a measured one from the Crystallography Open Database"}, "values": {"band_gap_eV": 4.92, "gap_type": "indirect", "valence_top_at": "zone-boundary point k = (0.5, 0, 0)", "conduction_bottom_at": "zone-boundary point k = (0, 0.5, −0.5)", "least_direct_gap_eV": 5.05, "least_direct_gap_at": "zone-boundary point k = (0.5, 0, 0)"}, "ground_state": {"method": "r²SCAN+rVV10", "program": "our DFT code", "energy_above_hull_meV_per_atom": 32, "band_gap_eV": 3.59, "magnetic_order_without_4f_moments": "none"}, "notes_on_the_results": {"on_the_method": {"known_error": "In our tests on crystals other than halides to which it gave 4 to 6 eV, HSE06 missed 14 measured band gaps by 0.4 eV on average, nearly always too narrow, and 28 edges of absorption by as much, either way."}}, "run_times": {"this_property": ["Our DFT code, HSE06 single point with band energies (38 atoms, 18 k-points, bands at 9 k-points): 3.8 min on 16 vCPUs (AMD EPYC)."]}}